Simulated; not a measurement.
{"formula": "Rh13Ir3", "space_group": "Amm2", "property": "Mössbauer parameters", "of": {"nucleus": "193Ir"}, "method": {"name": "r²SCAN", "program": "dft", "known_error": "These runs use's own PAW data, which differ from the ground state's."}, "notes": ["Spin–orbit coupling is left out, which can move the gradients at and beside Ir. In our tests it moved some heavy elements' by next to nothing, and Bi's in Bi₂Se₃ by over half."], "structure": {"cell": {"a": 5.413, "b": 8.733, "c": 9.378}, "sites": [["Rh", "2a", 0, 0, 0], ["Rh", "2a", 0, 0, 0.4969], ["Rh", "2b", 0.5, 0, 0.497], ["Rh", "4c", 0.2512, 0, 0.7487], ["Rh", "4d", 0, 0.2501, 0.1654], ["Rh", "4e", 0.5, 0.2483, 0.1646], ["Rh", "8f", 0.2498, 0.2492, 0.9149], ["Ir", "2b", 0.5, 0, 0.9995], ["Ir", "4c", 0.2501, 0, 0.2484]], "relaxed_in": "r²SCAN", "starting_structure": "a calculated one from the Alexandria database"}, "values": {"sites": {"Ir1": {"isomer_shift_mm_per_s": 0.63, "quadrupole_splitting_mm_per_s": 0.54, "Vzz_1e21_V_per_m2": 3.5, "asymmetry": 0.15, "Vzz_axis": "along b"}, "Ir2": {"isomer_shift_mm_per_s": 0.56, "quadrupole_splitting_mm_per_s": 0.54, "Vzz_1e21_V_per_m2": 3.2, "asymmetry": 0.75, "Vzz_axis": "along b"}}, "mean_isomer_shift_mm_per_s": 0.58}, "ground_state": {"method": "r²SCAN", "program": "dft", "energy_above_hull_meV_per_atom": 54, "magnetic_order": "none"}, "notes_on_the_results": {"notes": ["The parameters are for atoms at rest. Velocities are for the γ ray of 73 keV. The splitting has the sign of eQVzz, for the ground level's tabulated quadrupole moment Q of +751 mb (Stone, IAEA, INDC(NDS)-0833, 2021). A site's number counts its element's sites in the structure's order.", "By Löwdin's projections in the DFT code, Ir1's d orbitals hold 7.81 electrons, and dxy + dx²−y² − (dxz + dyz)/2 − dz² is +0.03, with z along the axis of Vzz; Ir2's d orbitals hold 7.81 electrons, and dxy + dx²−y² − (dxz + dyz)/2 − dz² is +0.01, with z along the axis of Vzz. These counts move charge from anions to cations, so they compare only between sites with like neighbours, and to about 0.03 electron. A positive imbalance makes Vzz more positive, but uneven p orbitals, which aren't counted, often outweigh it.", "The isomer shift is against Ir metal, from the density at the nucleus by a straight line that is fitted to the measured shifts of 7 sites. So few sites make the known error itself unsure, and five of them are complex ions, which we calculated in salts of our own choice."]}, "run_times": {"this_property": ["r²SCAN single point with electric field gradients (16 atoms, 900 k-points): 6.1 min on 4 vCPUs (Intel Xeon).", "r²SCAN single point with electric field gradients on a coarser k-mesh as a check (16 atoms, 448 k-points): 3.5 min on 4 vCPUs (Intel Xeon).", "r²SCAN single point (16 atoms, 448 k-points): 59 s on 16 vCPUs (Intel Xeon).", "Together these used 54 vCPU-minutes."]}}